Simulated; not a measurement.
{"formula": "Zr13Fe2", "space_group": "P-1", "property": "orbital make-up of the electronic states", "method": {"name": "r²SCAN, with Löwdin's projections of the states", "program": "our DFT code", "known_error": "In our tests on 61 crystals, our DFT code and VASP agreed within 0.05 eV on a centre and 1 point on a share nine times in ten, but another choice of orbitals often changes a share by 10 to 60% of itself, and typically moves a centre by 0.1 eV, or by 0.3 for an early metal's d and 0.7 for a metal's p."}, "notes": ["Our DFT code projects the states on free atoms' orbitals, made orthogonal by Löwdin's method, and our own script averages over energy, so counts and shares are approximate.", "A shell's centre is the mean energy of the middle 80% of its filled states, over all its element's atoms, and its marks are the means around their 10% and 90% points. Its count includes its share of the bonds, so a formally empty shell has one too.", "Energies are from the Fermi level, and states are counted down to −12 eV, or −17 for Zr 4d. A shell may have gaps between its marks, so its centre is a mean and needn't be a level. Weight in a distant band can pull a mark far out, and the centre too.", "Densities of states are of both spins, and are converged to about 5%, except beside narrow peaks and in dips. Those at the Fermi level are averaged over about 0.1 eV, so beside a steep edge they take in its tail.", "The rest of the states lies in shells that aren't named, such as most elements' outer s, or in no orbital, as between the atoms. Most metals' empty p shells aren't projected on, so their neighbours' counts and shares take in part of that weight.", "The remaining notes are on the crystal's structure and ground state.", "r²SCAN puts the magnetic metals Cr, Fe and Co too low in energy beside many of their compounds, so one that has been made can seem unstable, most of all where that element is among its competing phases.", "r²SCAN can give a metal moments that are too large, or that the real one lacks, and can choose the wrong order."], "values": {"filled_shells": {"Zr 4d": {"electrons_per_atom": 3.1, "centre_eV": -1.52, "lower_mark_eV": -2.9, "upper_mark_eV": -0.3}, "Fe 3d": {"electrons_per_atom": 6.9, "centre_eV": -1.91, "lower_mark_eV": -3.0, "upper_mark_eV": -0.7}}, "states_at_the_fermi_level_per_eV_per_atom": 1.07, "mean_states_per_eV_per_atom_in_ranges_from_the_fermi_level": {"−1.5 to 0 eV": 1.25, "−0.3 to 0 eV": 1.06, "0 to 0.3 eV": 1.09, "0 to 1.5 eV": 1.12}, "shares_at_the_fermi_level_percent": {"Zr 4d": 79, "Fe 3d": 8, "the rest": 13}, "states_at_the_fermi_level_per_eV_per_atom_of_its_element": {"Zr 4d": 0.97, "Fe 3d": 0.63}}, "structure": {"cell": {"a": 5.713, "b": 5.75, "c": 10.549, "alpha": 104.62, "beta": 102.24, "gamma": 96.01}, "sites": [["Zr", "1a", 0, 0, 0], ["Zr", "2i", 0.1502, 0.5587, 0.1484], ["Zr", "2i", 0.1576, 0.7804, 0.4794], ["Zr", "2i", 0.2332, 0.1172, 0.7827], ["Zr", "2i", 0.3092, 0.1228, 0.2967], ["Zr", "2i", 0.3915, 0.3884, 0.6078], ["Zr", "2i", 0.4129, 0.7133, 0.921], ["Fe", "2i", 0.0685, 0.644, 0.6988]], "relaxed_in": "r²SCAN", "starting_structure": "a calculated one from the Alexandria database"}, "ground_state": {"method": "r²SCAN", "program": "our DFT code", "energy_above_hull_meV_per_atom": 76, "magnetic_order": "antiferromagnetic"}, "notes_on_the_results": {"notes": ["Within 1.5 eV of the Fermi level the density of states, per eV and atom and averaged over about 0.1 eV, is highest (1.51) at −1.00 eV. Within 1.5 eV of the Fermi level it is lowest (1.00) at −0.10 eV."]}, "run_times": {"this_property": ["Our DFT code, r²SCAN single point with density of states (30 atoms, 100 k-points, 567-point k-mesh for the density of states, spin-polarised): 9.6 min on 16 vCPUs (AMD EPYC)."]}}